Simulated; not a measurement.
{"formula": "ZnIn2O4", "space_group": "Pnma", "property": "electric field gradients and quadrupole couplings", "method": {"name": "r²SCAN", "program": "dft", "known_error": "In our tests on 74 crystals, 83 quadrupole couplings of various elements lay typically 10% from the measured ones, and within 25% four times in five, though small ones can be far off."}, "notes": ["The gradients are for atoms at rest. Vzz is the tensor's principal value of largest size. A coupling is the size of eQVzz/h, for the isotope's tabulated quadrupole moment Q (Stone, IAEA, INDC(NDS)-0833, 2021). A site's number counts its element's sites in the structure's order.", "Spin–orbit coupling is left out, which can move the gradients at and beside In. In our tests it moved some heavy elements' by next to nothing, and Bi's in Bi₂Se₃ by over half.", "The remaining notes are on the crystal's structure and ground state.", "The gap of an oxide of Zn, Cd, In or tetravalent Sn in r²SCAN is often half the real one."], "caution": "Some of these results are doubtful; see the notes after them.", "values": {"sites": {"Zn": {"Vzz_1e21_V_per_m2": 19.6, "asymmetry": 0.49, "isotope": "67Zn", "quadrupole_coupling_size_MHz": 57.7, "highest_NQR_line_MHz": 16.6}, "In1": {"Vzz_1e21_V_per_m2": 7.56, "asymmetry": 0.25, "Vzz_axis": "at 65° to its shortest bond (to O)", "isotope": "115In", "quadrupole_coupling_size_MHz": 141, "highest_NQR_line_MHz": 23.4}, "In2": {"Vzz_1e21_V_per_m2": -4.57, "asymmetry": 0.76, "Vzz_axis": "along b", "isotope": "115In", "quadrupole_coupling_size_MHz": 85.3, "highest_NQR_line_MHz": 13.5}, "O1": {"Vzz_1e21_V_per_m2": 1.76, "asymmetry": 0.5, "isotope": "17O", "quadrupole_coupling_size_MHz": 1.09, "highest_NQR_line_MHz": 0.314}, "O2": {"Vzz_1e21_V_per_m2": -0.61, "asymmetry": 0.13, "isotope": "17O", "quadrupole_coupling_size_MHz": 0.379, "highest_NQR_line_MHz": 0.113}, "O3": {"Vzz_1e21_V_per_m2": -3.76, "asymmetry": 0.95, "isotope": "17O", "quadrupole_coupling_size_MHz": 2.33, "highest_NQR_line_MHz": 0.622}, "O4": {"Vzz_1e21_V_per_m2": -5.95, "asymmetry": 0.35, "isotope": "17O", "quadrupole_coupling_size_MHz": 3.69, "highest_NQR_line_MHz": 1.08}}}, "structure": {"cell": {"a": 10.41, "b": 3.284, "c": 10.536}, "sites": [["Zn", "4c", 0.1307, 0.25, 0.0833], ["In", "4c", 0.1115, 0.25, 0.4178], ["In", "4c", 0.139, 0.25, 0.7852], ["O", "4c", 0.0244, 0.25, 0.6132], ["O", "4c", 0.2261, 0.25, 0.2425], ["O", "4c", 0.261, 0.25, 0.9615], ["O", "4c", 0.4591, 0.25, 0.3746]], "relaxed_in": "r²SCAN", "starting_structure": "a calculated one from the Alexandria database"}, "ground_state": {"method": "r²SCAN", "program": "dft", "energy_above_hull_meV_per_atom": 73, "magnetic_order": "none"}, "notes_on_the_results": {"notes": ["By Löwdin's projections, In1's p orbital along the axis of Vzz holds 0.38 electrons, and the two across it 0.39 each on average; In2's p orbital along the axis of Vzz holds 0.39 electrons, and the two across it 0.41 each on average. These counts move charge from anions to cations, so they compare only between sites with like neighbours, and to about 0.03 electron. In our tests an imbalance of under 0.2 electron followed the gradient poorly.", "Where the asymmetry is near 1, Vzz's sign and axis say little.", "The remaining notes are on the crystal's structure and ground state.", "Another structure of this formula, one from the Materials Project in space group Fd-3m, lies 40 meV per atom below the crystal."]}, "run_times": {"this_property": ["r²SCAN single point with electric field gradients (28 atoms, 108 k-points): 16 s on 16 vCPUs (AMD EPYC).", "r²SCAN single point (28 atoms, 108 k-points): 15 s on 16 vCPUs (AMD EPYC).", "Together these used 8.3 vCPU-minutes."]}}